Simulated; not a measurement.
{"formula": "LuCo3B2", "space_group": "P6/mmm", "property": "sound speeds, the Debye temperature, and rough estimates of the thermal conductivity", "method": {"name": "Christoffel's equation for sound, starting from the crystal as relaxed in r²SCAN+D4", "program": "dft", "run_in": "r²SCAN+D4", "by_quantity": ["Debye temperature, longitudinal speed of sound, transverse speed of sound: r²SCAN+D4, from the elastic constants"], "in_general": "The elastic constants, from strained cells in the ground state's own method, give the speeds and the Debye temperature. Cahill's model gives the conductivity of a glass, and Slack's formula a rough one for the crystal, with no scattering calculated and the anharmonicity guessed from Poisson's ratio. In our test on 51 measured crystals, with r²SCAN's elastic constants, Slack's was typically off by a factor of 2.6, either way. The ground state's own program gives the stresses. Our own scripts fit the elastic constants to them, and apply the published formulas."}, "structure": {"cell": {"a": 4.954, "c": 2.922}, "sites": [["Lu", "1a", 0, 0, 0], ["Co", "3g", 0.5, 0, 0.5], ["B", "2c", "1/3", "2/3", 0]], "relaxed_in": "r²SCAN+D4", "starting_structure": "a measured one from the Crystallography Open Database"}, "values": {"longitudinal_sound_speed_of_a_polycrystal_in_km/s": 6.52, "shear_sound_speed_of_a_polycrystal_in_km/s": 3.85, "Debye_mean_of_the_sound_speeds_in_km/s": 4.26, "highest_sound_speed_in_any_direction_in_km/s": 6.64, "lowest_sound_speed_in_any_direction_in_km/s": 3.5, "acoustic_impedance_of_a_polycrystal_in_MRayl": 65.1, "Debye_temperature_from_the_elastic_constants_in_K": 583, "least_lattice_thermal_conductivity_at_300_K_by_Cahill's_model_in_W/(m_K)": 1.35, "lattice_thermal_conductivity_at_300_K_by_Slack's_formula_in_W/(m_K)": null}, "notes_on_the_results": {"notes": ["Sound, from the elastic constants by the DFT code's r²SCAN+D4: in a polycrystal 6.52 km/s lengthwise and 3.85 in shear, from a bulk modulus of 227 GPa, a shear modulus of 148 GPa and a density of 9.99 g/cm³. Its acoustic impedance is 65.1 MRayl.", "The three waves' speeds in km/s are 6.53, 4.00 and 3.99 along a; 6.10, 3.99 and 3.99 along c. Over all directions they range from 3.50 to 6.64.", "Debye temperature: 583 K, from a mean speed of 4.26 km/s, which is over the single crystal's directions and weights the slowest waves most.", "Cahill's model gives 1.35 W/(m K) at 300 K for the conductivity that its lattice would have as a glass, which is roughly the least that it could have.", "In r²SCAN+D4 it is a metal, whose electrons carry and scatter heat, so Slack's estimate is left out.", "A scan of these strained cells with the program dftd4 found no sharp step in D4."], "on_the_method": {"caveats": ["Its ground state is ferrimagnetic by opposed spins, unequal in size or number, on sites that are all alike in the starting structure."]}}, "run_times": {"this_calculation": ["r²SCAN+D4 relaxation in a fixed cell for the elastic constants, 7 runs (6 atoms, 4,508 k-points, spin-polarised): from 1.9 min (1 step) to 8.8 min (3 steps) on 16 vCPUs, summing to 32 min.", "dftd4, D4 dispersion coefficients under strain (6 atoms): 1 s on 4 vCPUs (Intel Xeon).", "Together these used 8.5 vCPU-hours."]}}